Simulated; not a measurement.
{"formula": "Co21Sn2B6", "space_group": "Fm-3m", "property": "magnetic moments under pressure", "method": {"name": "r²SCAN, from cells of slightly less and more volume with the shape and atoms relaxed, at 0 K", "program": "dft", "known_error": "In our tests of r²SCAN on three strongly magnetic metals, the net moment's fall with pressure was within 12% of the measured one in two of them, but three times too small in YFe₂, and in 29 crystals whose d ln m/d ln V was 1 or more, another meta-GGA found no magnetic order in half, and typically differed by a factor of two in the rest."}, "notes": ["The values leave out spin–orbit coupling.", "The remaining notes are on the crystal's structure and ground state.", "r²SCAN puts the magnetic metals Cr, Fe and Co too low in energy beside many of their compounds, so one that has been made can seem unstable, most of all where that element is among its competing phases. r²SCAN puts grey tin, the reference for Sn, about 0.1 eV per atom too far below white tin, the metal (against the real difference in Mehl et al., arXiv:2010.07168). So a metal's formation energy can be about 0.1 eV too high for each Sn atom, as our fit to measured intermetallics also finds, with a wide scatter. That changes its energy above the hull only where elemental Sn is a competing phase.", "r²SCAN can give a metal moments that are too large, or that the real one lacks, and can choose the wrong order."], "caution": "Some of these results are doubtful; see the notes after them.", "structure": {"cell": {"a": 10.514}, "sites": [["Co", "4a", 0, 0, 0], ["Co", "32f", 0.3856, 0.3856, 0.3856], ["Co", "48h", 0, 0.1704, 0.1704], ["Sn", "8c", 0.25, 0.25, 0.25], ["B", "24e", 0.2738, 0, 0]], "relaxed_in": "r²SCAN", "starting_structure": "a calculated one from the Materials Project"}, "values": {"log_moment_slope_with_log_volume": 2.16, "hydrostatic_bulk_modulus_GPa": 210}, "ground_state": {"method": "r²SCAN", "program": "dft", "energy_above_hull_meV_per_atom": 39, "magnetic_order": "ferromagnetic"}, "notes_on_the_results": {"notes": ["With 2% less and more volume (steps of 0.02 in ln V), and the shape and atoms relaxed, in the same magnetic order, the pressure changes by +4.28 and −4.12 GPa, which is a bulk modulus of 210 GPa.", "The integral of the spin density's size, which is 1.11 μB per atom, changes by −5.04% when squeezed and by +3.61% when stretched, so d ln m/d ln V is 2.16. The net moment changes by −1.575 and +1.089 μB per formula unit.", "Its elastic constants didn't settle whether the structure is mechanically stable, and these results are for it with its symmetry kept."]}, "run_times": {"this_property": ["r²SCAN relaxation in a fixed cell, 3 runs (29 atoms, 7×7×7 k-mesh, spin-polarised): from 2.5 min (4 steps) to 5.7 min (5 steps) on 16 vCPUs, summing to 13 min."]}}